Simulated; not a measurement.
{"formula": "Ag3AuSeS", "space_group": "I2_13", "property": "point defect", "of": {"defect": "Ag vacancy", "site": ["Ag", "12b", 0.8633, 0, 0.25]}, "method": {"name": "r²SCAN supercell at one k-point, searched from several starting structures in PBEsol, corrected for its size, and set against HSE06's band edges", "program": "VASP 6.6.1, with our DFT code for the band edges and the permittivity, and pydefect 0.10.1 for the correction"}, "notes": ["The remaining notes are on the crystal's structure and ground state.", "r²SCAN puts Cu's and Ag's filled d levels too high, so such a compound's gap is typically 0.6 to 1.1 eV too narrow, and can close."], "values": {"host_band_gap_eV": 1.0, "stable_charges": [0, -1], "transition_levels": [{"charges": "0/-1", "above_valence_band_eV": 0.03, "below_conduction_band_eV": 0.97, "kind": "shallow acceptor"}], "formation_energy_with_fermi_level_at_valence_band_top_eV": {"0": 0.67, "-1": 0.7}, "formation_energy_with_fermi_level_in_mid_gap_eV": 0.2, "growth_for_these_energies": {"favours_the_defect": "most", "chemical_potentials_from_elements_at_0_K_eV": {"Ag": -0.16}, "in_equilibrium_with": ["solid Ag₂S from the Materials Project", "solid AgAuS from our own calculations", "solid AgAuS₂ (structure by analogy)"]}, "opposite_growth": {"chemical_potentials_from_elements_at_0_K_eV": {"Ag": -0.04}, "in_equilibrium_with": ["solid Ag₂S from the Materials Project", "solid AgAuS from our own calculations", "solid AgAu (structure by analogy)"], "adds_to_formation_energy_eV": 0.12}}, "structure": {"cell": {"a": 9.905}, "sites": [["Ag", "12b", 0.3694, 0, 0.25], ["Ag", "12b", 0.8633, 0, 0.25], ["Au", "8a", 0.1245, 0.1245, 0.1245], ["Se", "8a", 0.4808, 0.4808, 0.4808], ["S", "8a", 0.2622, 0.2622, 0.2622]], "relaxed_in": "r²SCAN", "starting_structure": "a calculated one from the Materials Project"}, "ground_state": {"method": "r²SCAN", "program": "our DFT code", "energy_above_hull_meV_per_atom": 5, "magnetic_order": "none"}, "notes_on_the_results": {"notes": ["Charges from +1 to −1 were calculated, in a supercell of 48 atoms whose images lie 9.9 Å apart. There, at one mean-value k-point, away from Γ, VASP relaxed ten defect structures with PBEsol, and then, with r²SCAN, the best at each charge that the defect held. A relaxation stops, often at its first step in the second functional, once it is predicted to gain under 4 meV more in the first or 8 meV in the second, and that gain is counted. One that runs out of steps may have up to 50 meV left. The size correction (after Kumagai and Oba) uses a static permittivity of 21, from our DFT code's perturbation theory with r²SCAN. That functional gives this crystal a direct gap of only 0.49 eV, so the permittivity is a rough one, from a coarse k-mesh that avoids the points of high symmetry. Of two sites it is on the one that is lowest at a charge of −1, by 0.01 eV in PBEsol. Its other charges were started only there, and on another site its levels may differ.", "Aligned by the mean electrostatic potential, HSE06's valence-band top lies 0.42 eV below r²SCAN's, and its conduction-band bottom 0.12 eV above r²SCAN's, whose gap is 0.46 eV with the supercell's settings. These values leave out spin–orbit coupling, which widens the ground state's gap by 0.02 eV. Unless it is said below, a deep level stays put while those edges move, so its depth changes by that edge's shift.", "The level (0/−1) is shallow: no deeper state of its hole was found by a search that began in PBEsol, and a hydrogen-like model with a calculated band mass of 0.98 free-electron masses binds it by roughly 0.032 eV.", "At a charge of −1, its 2 nearest S (at first 2.67 Å away) move about 0.1 Å outwards, its 2 nearest Se (at first 2.92 Å away) move about 0.1 Å inwards, its 4 nearest Ag (at first 3.01 to 3.06 Å away) move about 0.1 Å inwards, and its 2 nearest Au (at first 3.12 Å away) move by under 0.05 Å on average.", "These energies put the crystal 5 meV per atom above its competing phases of other formulas, which is within the functional's error, so it is taken as level with them, which narrows the chemical potentials' range or fixes them.", "With the Fermi level less than 0.30 eV below the conduction-band bottom its energy is below zero, so it would form until it had pushed the Fermi level back."], "on_the_method": {"known_error": "This sort of defect wasn't checked systematically, but donors' levels deeper than 0.1 eV were 0.4 eV from measured ones on average, and anion vacancies' 0.6 eV; formation energies were 0.5 eV off for Schottky and Frenkel pairs, nearly all in halides, and a like calculation of neutral oxygen vacancies was 0.8 eV off."}}, "run_times": {"this_property": ["Our DFT code, HSE06 single point with band energies (24 atoms, 32 k-points, bands at 1 k-point): 2.5 min on 32 vCPUs (Intel Xeon).", "Our DFT code, r²SCAN single point with band energies (24 atoms, 32 k-points, bands at 4 k-points): 40 s on 4 vCPUs (Intel Xeon).", "Our DFT code, r²SCAN DFPT permittivity and Born charges with their ground state (24 atoms, 3×3×3 k-mesh): 20 min on 16 vCPUs (Intel Xeon).", "Our DFT code, r²SCAN DFPT Γ-point phonons with their ground state (24 atoms, 3×3×3 k-mesh): 68 min on 16 vCPUs (AMD EPYC).", "pydefect, finite-size charge corrections, 9 runs: 2 to 3 s each on 4 vCPUs (AMD EPYC), summing to 19 s.", "Its runs, timed or not, include those on the perfect crystal, and any on an element, but not those behind its hull of competing phases."]}}